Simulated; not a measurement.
{"material": "La₀.₅Y₀.₅ScO₃/AgNbO₃ on SrTiO₃(001)", "family": "junctions of perovskite oxides", "design": {"substrate": "SrTiO3", "face": "001", "first": "La0.5Y0.5ScO3", "second": "AgNbO3"}, "junction": "La₀.₅Y₀.₅ScO₃/AgNbO₃ on SrTiO₃(001)", "structure": "perovskite", "substrate": "SrTiO₃", "face": "(001)", "method": {"program": "dft", "version": "0.2.0 for most permittivities and relaxations of superlattices", "settings": "PAW at 520 eV. Each layer is relaxed in r²SCAN as a strained bulk crystal. Its band edges are those of a dielectric-dependent hybrid, which is PBE0 with its share of exact exchange set once to the inverse of the layer's electronic permittivity in r²SCAN. r²SCAN adds the shifts from a finer k-mesh and from spin–orbit coupling. The potentials at the atoms of an r²SCAN superlattice line up the two layers, whose middles are held while the interfaces relax, and the barriers are the mean of its two interfaces'."}, "check_against_measurements": {"summary": "The barrier for holes was compared with five measured junctions (Schafranek et al., 2011; Treske et al., 2015; Baniecki et al., 2017; Kim et al., 2019; Hoffmann et al., 2026), which are too few for a verdict. Two of the five are photoemission values that their authors think 0.3 and 0.4 eV too small, and two more junctions were left out since laboratories disagree. Its mean error was 0.58 eV in a value, more than the measured values' mean size of 0.34 eV, and 0.43 eV in a change between two junctions, which beats predicting no change (0.73 eV) only through one of the five. Two barriers calculated as 1.1 eV were measured as 0.16 and 0.30 eV, and one calculated as −0.54 eV as 0.15 eV. HSE06, which hadn't been chosen beforehand, did better on the same five, with 0.37 eV in a value and 0.16 eV in a change. The barrier for electrons did worse than predicting no change, with a mean error of 1.2 eV on six junctions, whose values were derived from valence offsets and gaps, or from tunnelling fits that their authors call underestimates (Kim et al., 2017 and 2019; Cho et al., 2021). Alloys and the gaps are unchecked.", "properties": {"barrier for holes": {"bar": "missed, with too few cases, an error in a change of 0.43 eV, against a bar of 0.35 and 0.73 for predicting no change, and an error in a value of 0.58 eV, against a bar of 0.17", "least_change_taken_as_resolved": "0.75 eV"}}, "failed": {"barrier for electrons": "an error in a change of 0.83 eV, against a bar of 0.13 and 0.27 for predicting no change"}}, "warnings": "An alloy is one small ordered cell, the interfaces are undoped, and the atoms don't vibrate. Whether a layer could be grown, or would relax its strain, separate or take another structure, is untested. Each bulk layer keeps a centre of inversion, so a ferroelectric is calculated unpolarised. The superlattice's free planes can polarise. In five junctions with a titanate, barring their moves in the plane changed the r²SCAN line-up by up to 0.05 eV. Relaxed in the DFT code's r²SCAN, eleven alloys' lattice constants lay from 0.1% below to 0.8% above the interpolated ones, so an alloy's strains can be out by that much. Two B cations in equal amounts are in rock-salt order, whose gap may be far from a random alloy's. The layers share an AO plane at one interface and a BO₂ plane at the other, and the barriers are the mean of the two. Those planes leave no charge even where the cations' valences differ, so any electron gas is left out.", "definitions": "The barrier for electrons is the second layer's conduction edge less the first's, and that for holes is the first's valence edge less the second's. Of the four methods, the last is the result, and the only one that the check against measurements speaks of. The substrate only sets the lattice in the plane. Strain is positive under tension, against a lattice that in an alloy is interpolated linearly between calculated ones.", "barriers_from_the_first_layer_into_the_second_eV": {"r²SCAN": {"electrons": -2.75, "holes": -0.394}, "HSE06": {"electrons": -3.141, "holes": -0.294}, "dielectric-dependent hybrid": {"electrons": -3.304, "holes": -0.824}, "that hybrid with spin–orbit coupling": {"electrons": -3.308, "holes": -0.881}}, "calculated_alignment": "straddling (type I)", "layers": [{"material": "La₀.₅Y₀.₅ScO₃", "is_an_ordered_model_of_an_alloy": true, "strains_along_the_cell_vectors_in_the_plane_percent": [-2.28, -2.28], "principal_strains_in_the_plane_percent": [-2.28, -2.28], "strain_along_the_growth_percent": 2.45, "mean_bonds_A": {"Sc–O": 2.086}, "mean_B_O_B_angles_degrees": {"in the plane": 143.7, "across the plane": 145.1}, "electronic_permittivity_r2scan": 4.5, "share_of_exact_exchange": 0.222, "orbitals_of_the_edges_r2scan": {"valence": {"O 2p": 0.953, "La 5p": 0.012, "La 5d": 0.013, "Y 4d": 0.013}, "conduction": {"O 2p": 0.041, "Sc 3d": 0.682, "La 5d": 0.116, "La 4f": 0.143, "Y 4d": 0.017}}, "gap_eV": {"r²SCAN": 4.606, "HSE06": 5.904, "dielectric-dependent hybrid": 6.369, "that hybrid with spin–orbit coupling": 6.366}, "structure_before_relaxing_A": {"symbols": ["O", "O", "O", "O", "O", "O", "O", "O", "O", "O", "O", "O", "Sc", "Sc", "Sc", "Sc", "La", "Y", "La", "Y"], "cell": [[5.524, 0.0, 0.0], [0.0, 5.524, 0.0], [0.0, 0.0, 8.106505]], "positions": [[1.2429, 1.5191, -0.202651], [4.0049, 1.2429, 0.202651], [1.5191, 4.2811, -0.202651], [4.2811, 4.0049, 0.202651], [0.276216, 0.0, 2.026626], [2.485784, 2.762, 2.026626], [1.2429, 1.5191, 4.255904], [4.0049, 1.2429, 3.850601], [1.5191, 4.2811, 4.255904], [4.2811, 4.0049, 3.850601], [-0.276216, 0.0, 6.079879], [3.038216, 2.762, 6.079879], [0.0, 0.0, 0.0], [2.762, 2.762, 0.0], [0.0, 0.0, 4.053253], [2.762, 2.762, 4.053253], [2.762, 0.0, 2.026626], [0.0, 2.762, 2.026626], [2.762, 0.0, 6.079879], [0.0, 2.762, 6.079879]]}, "structure_after_relaxing_A": {"symbols": ["O", "O", "O", "O", "O", "O", "O", "O", "O", "O", "O", "O", "Sc", "Sc", "Sc", "Sc", "La", "Y", "La", "Y"], "cell": [[5.524, 0.0, 0.0], [0.0, 5.524, 0.0], [0.0, 0.0, 8.191244]], "positions": [[1.080465, 1.686307, 7.646331], [3.872689, 1.1142, 0.448988], [1.651311, 4.4098, 7.742255], [4.443535, 3.837693, 0.544913], [0.519172, 0.286099, 2.047811], [2.080439, 2.890393, 2.047811], [1.080465, 1.686307, 4.640535], [3.872689, 1.1142, 3.646633], [1.651311, 4.4098, 4.54461], [4.443535, 3.837693, 3.550709], [5.004828, -0.286099, 6.143433], [3.443561, 2.633607, 6.143433], [0.0, -0.0, -0.0], [2.762, 2.762, -0.0], [0.0, -0.0, 4.095622], [2.762, 2.762, 4.095622], [2.821153, -0.246519, 2.047811], [-0.108766, 2.486985, 2.047811], [2.702847, 0.246519, 6.143433], [0.108766, 3.037015, 6.143433]]}}, {"material": "AgNbO₃", "is_an_ordered_model_of_an_alloy": false, "strains_along_the_cell_vectors_in_the_plane_percent": [-0.56, -0.56], "principal_strains_in_the_plane_percent": [-0.56, -0.56], "strain_along_the_growth_percent": 0.52, "mean_bonds_A": {"Nb–O": 1.991}, "mean_B_O_B_angles_degrees": {"in the plane": 158.2, "across the plane": 163.7}, "electronic_permittivity_r2scan": 7.23, "share_of_exact_exchange": 0.138, "orbitals_of_the_edges_r2scan": {"valence": {"O 2p": 0.424, "Ag 4d": 0.575}, "conduction": {"Nb 4d": 0.999}}, "gap_eV": {"r²SCAN": 1.462, "HSE06": 2.469, "dielectric-dependent hybrid": 2.24, "that hybrid with spin–orbit coupling": 2.178}, "structure_before_relaxing_A": {"symbols": ["O", "O", "O", "O", "O", "O", "O", "O", "O", "O", "O", "O", "Nb", "Nb", "Nb", "Nb", "Ag", "Ag", "Ag", "Ag"], "cell": [[5.524, 0.0, 0.0], [0.0, 5.524, 0.0], [0.0, 0.0, 7.882423]], "positions": [[1.2429, 1.5191, -0.197059], [4.0049, 1.2429, 0.197059], [1.5191, 4.2811, -0.197059], [4.2811, 4.0049, 0.197059], [0.276202, 0.0, 1.970606], [2.485798, 2.762, 1.970606], [1.2429, 1.5191, 4.138271], [4.0049, 1.2429, 3.744152], [1.5191, 4.2811, 4.138271], [4.2811, 4.0049, 3.744152], [-0.276202, 0.0, 5.911817], [3.038202, 2.762, 5.911817], [0.0, 0.0, 0.0], [2.762, 2.762, 0.0], [0.0, 0.0, 3.941211], [2.762, 2.762, 3.941211], [2.762, 0.0, 1.970606], [0.0, 2.762, 1.970606], [2.762, 0.0, 5.911817], [0.0, 2.762, 5.911817]]}, "structure_after_relaxing_A": {"symbols": ["O", "O", "O", "O", "O", "O", "O", "O", "O", "O", "O", "O", "Nb", "Nb", "Nb", "Nb", "Ag", "Ag", "Ag", "Ag"], "cell": [[5.524, 0.0, 0.0], [0.0, 5.524, 0.0], [0.0, 0.0, 7.897162]], "positions": [[1.153519, 1.605676, 7.697595], [3.915519, 1.156324, 0.199567], [1.608481, 4.367676, 7.697595], [4.370481, 3.918324, 0.199567], [0.277247, 0.056653, 1.974291], [2.484753, 2.818653, 1.974291], [1.153519, 1.605676, 4.148148], [3.915519, 1.156324, 3.749014], [1.608481, 4.367676, 4.148148], [4.370481, 3.918324, 3.749014], [5.246753, -0.056653, 5.922872], [3.039247, 2.705347, 5.922872], [0.0, 0.0, -0.0], [2.762, 2.762, -0.0], [0.0, 0.0, 3.948581], [2.762, 2.762, 3.948581], [2.760352, -0.04939, 1.974291], [0.001648, 2.71261, 1.974291], [2.763648, 0.04939, 5.922872], [-0.001648, 2.81139, 5.922872]]}}], "superlattice": {"thicknesses_A": {"AgNbO₃": 21.7, "La₀.₅Y₀.₅ScO₃": 26.6}, "atoms_held": [1, 3, 6, 8, 11, 14, 17, 20, 23, 26, 29, 31, 34, 36, 39, 42, 45, 48, 51, 53, 56, 59, 63, 66, 70, 73, 76, 79, 82, 85, 89, 92, 95, 98, 102, 105, 108, 111, 115, 118], "structure_before_relaxing_A": {"symbols": ["O", "O", "O", "O", "O", "O", "O", "O", "O", "O", "O", "O", "O", "O", "O", "O", "O", "O", "O", "O", "O", "O", "O", "O", "O", "O", "O", "O", "O", "O", "O", "O", "O", "Nb", "Nb", "Nb", "Nb", "Nb", "Nb", "Nb", "Nb", "Nb", "Nb", "Nb", "Ag", "Ag", "Ag", "Ag", "Ag", "Ag", "Ag", "Ag", "Ag", "Ag", "Ag", "O", "O", "O", "O", "O", "O", "O", "O", "O", "O", "O", "O", "O", "O", "O", "O", "O", "O", "O", "O", "O", "O", "O", "O", "O", "O", "O", "O", "O", "O", "O", "O", "O", "O", "O", "O", "O", "O", "O", "Sc", "Sc", "Sc", "Sc", "Sc", "Sc", "Sc", "Sc", "Sc", "Sc", "Sc", "Sc", "Sc", "La", "La", "La", "Y", "Y", "Y", "La", "La", "La", "La", "Y", "Y", "Y"], "cell": [[5.524, 0.0, 0.0], [0.0, 5.524, 0.0], [0.0, 0.0, 48.338738]], "positions": [[1.153519, 1.605676, 48.139171], [1.153519, 1.605676, 7.697595], [1.153519, 1.605676, 15.594757], [3.915519, 1.156324, 8.096729], [3.915519, 1.156324, 15.993891], [1.608481, 4.367676, 48.139171], [1.608481, 4.367676, 7.697595], [1.608481, 4.367676, 15.594757], [4.370481, 3.918324, 8.096729], [4.370481, 3.918324, 15.993891], [0.277247, 0.056653, 1.974291], [0.277247, 0.056653, 9.871453], [0.277247, 0.056653, 17.768615], [2.484753, 2.818653, 1.974291], [2.484753, 2.818653, 9.871453], [2.484753, 2.818653, 17.768615], [1.153519, 1.605676, 4.148148], [1.153519, 1.605676, 12.04531], [1.153519, 1.605676, 19.942472], [3.915519, 1.156324, 3.749014], [3.915519, 1.156324, 11.646176], [3.915519, 1.156324, 19.543338], [1.608481, 4.367676, 4.148148], [1.608481, 4.367676, 12.04531], [1.608481, 4.367676, 19.942472], [4.370481, 3.918324, 3.749014], [4.370481, 3.918324, 11.646176], [4.370481, 3.918324, 19.543338], [5.246753, 5.467347, 5.922872], [5.246753, 5.467347, 13.820034], [3.039247, 2.705347, 5.922872], [3.039247, 2.705347, 13.820034], [3.039247, 2.705347, 21.717196], [0.0, 0.0, -0.0], [0.0, 0.0, 7.897162], [0.0, 0.0, 15.794324], [2.762, 2.762, 7.897162], [2.762, 2.762, 15.794324], [0.0, 0.0, 3.948581], [0.0, 0.0, 11.845743], [0.0, 0.0, 19.742905], [2.762, 2.762, 3.948581], [2.762, 2.762, 11.845743], [2.762, 2.762, 19.742905], [2.760352, 5.47461, 1.974291], [2.760352, 5.47461, 9.871453], [2.760352, 5.47461, 17.768615], [0.001648, 2.71261, 1.974291], [0.001648, 2.71261, 9.871453], [0.001648, 2.71261, 17.768615], [2.763648, 0.04939, 5.922872], [2.763648, 0.04939, 13.820034], [5.522352, 2.81139, 5.922872], [5.522352, 2.81139, 13.820034], [5.522352, 2.81139, 21.717196], [1.080465, 1.686307, 23.220094], [1.080465, 1.686307, 31.411338], [1.080465, 1.686307, 39.602582], [3.872689, 1.1142, 24.213995], [3.872689, 1.1142, 32.405239], [3.872689, 1.1142, 40.596483], [3.872689, 1.1142, 0.448988], [1.651311, 4.4098, 23.316018], [1.651311, 4.4098, 31.507262], [1.651311, 4.4098, 39.698506], [4.443535, 3.837693, 24.30992], [4.443535, 3.837693, 32.501164], [4.443535, 3.837693, 40.692408], [4.443535, 3.837693, 0.544913], [0.519172, 0.286099, 25.812818], [0.519172, 0.286099, 34.004062], [0.519172, 0.286099, 42.195306], [2.080439, 2.890393, 25.812818], [2.080439, 2.890393, 34.004062], [2.080439, 2.890393, 42.195306], [1.080465, 1.686307, 28.405542], [1.080465, 1.686307, 36.596786], [1.080465, 1.686307, 44.78803], [3.872689, 1.1142, 27.41164], [3.872689, 1.1142, 35.602884], [3.872689, 1.1142, 43.794128], [1.651311, 4.4098, 28.309617], [1.651311, 4.4098, 36.500861], [1.651311, 4.4098, 44.692105], [4.443535, 3.837693, 27.315716], [4.443535, 3.837693, 35.50696], [4.443535, 3.837693, 43.698204], [5.004828, 5.237901, 21.717196], [5.004828, 5.237901, 29.90844], [5.004828, 5.237901, 38.099684], [5.004828, 5.237901, 46.290928], [3.443561, 2.633607, 29.90844], [3.443561, 2.633607, 38.099684], [3.443561, 2.633607, 46.290928], [0.0, 0.0, 23.765007], [0.0, 0.0, 31.956251], [0.0, 0.0, 40.147495], [2.762, 2.762, 23.765007], [2.762, 2.762, 31.956251], [2.762, 2.762, 40.147495], [2.762, 2.762, 0.0], [0.0, 0.0, 27.860629], [0.0, 0.0, 36.051873], [0.0, 0.0, 44.243117], [2.762, 2.762, 27.860629], [2.762, 2.762, 36.051873], [2.762, 2.762, 44.243117], [2.821153, 5.277481, 25.812818], [2.821153, 5.277481, 34.004062], [2.821153, 5.277481, 42.195306], [5.415234, 2.486985, 25.812818], [5.415234, 2.486985, 34.004062], [5.415234, 2.486985, 42.195306], [2.702847, 0.246519, 21.717196], [2.702847, 0.246519, 29.90844], [2.702847, 0.246519, 38.099684], [2.702847, 0.246519, 46.290928], [0.108766, 3.037015, 29.90844], [0.108766, 3.037015, 38.099684], [0.108766, 3.037015, 46.290928]]}, "structure_after_relaxing_A": {"symbols": ["O", "O", "O", "O", "O", "O", "O", "O", "O", "O", "O", "O", "O", "O", "O", "O", "O", "O", "O", "O", "O", "O", "O", "O", "O", "O", "O", "O", "O", "O", "O", "O", "O", "Nb", "Nb", "Nb", "Nb", "Nb", "Nb", "Nb", "Nb", "Nb", "Nb", "Nb", "Ag", "Ag", "Ag", "Ag", "Ag", "Ag", "Ag", "Ag", "Ag", "Ag", "Ag", "O", "O", "O", "O", "O", "O", "O", "O", "O", "O", "O", "O", "O", "O", "O", "O", "O", "O", "O", "O", "O", "O", "O", "O", "O", "O", "O", "O", "O", "O", "O", "O", "O", "O", "O", "O", "O", "O", "O", "Sc", "Sc", "Sc", "Sc", "Sc", "Sc", "Sc", "Sc", "Sc", "Sc", "Sc", "Sc", "Sc", "La", "La", "La", "Y", "Y", "Y", "La", "La", "La", "La", "Y", "Y", "Y"], "cell": [[5.524, 0.0, 0.0], [0.0, 5.524, 0.0], [0.0, 0.0, 48.338738]], "positions": [[1.08879, 1.508797, 47.770543], [1.153519, 1.605676, 7.697595], [1.133173, 1.608795, 15.538516], [3.915519, 1.156324, 8.096729], [3.920548, 1.159548, 15.983429], [1.521389, 4.293876, 47.785256], [1.608481, 4.367676, 7.697595], [1.62443, 4.375562, 15.60022], [4.370481, 3.918324, 8.096729], [4.35889, 3.92146, 16.021348], [0.397589, 0.09315, 1.9446], [0.277247, 0.056653, 9.871453], [0.291811, 0.135522, 17.752155], [2.422539, 2.890648, 2.039616], [2.484753, 2.818653, 9.871453], [2.4256, 2.753387, 17.752943], [1.165002, 1.602832, 4.19275], [1.153519, 1.605676, 12.04531], [1.209626, 1.536318, 20.078725], [3.960949, 1.165281, 3.693051], [3.915519, 1.156324, 11.646176], [3.855423, 1.093123, 19.592555], [1.648358, 4.395535, 4.194183], [1.608481, 4.367676, 12.04531], [1.644326, 4.395429, 19.950854], [4.416895, 3.928294, 3.719477], [4.370481, 3.918324, 11.646176], [4.394564, 3.905517, 19.377381], [5.227301, 5.471219, 5.921566], [5.246753, 5.467347, 13.820034], [3.058368, 2.715777, 5.935461], [3.039247, 2.705347, 13.820034], [3.150717, 2.787656, 21.622415], [-0.01881, -0.019336, 0.074577], [0.0, 0.0, 7.897162], [0.014859, -0.145511, 15.789399], [2.762, 2.762, 7.897162], [2.719803, 2.612783, 15.780764], [0.057415, -0.140985, 4.002285], [0.0, 0.0, 11.845743], [-0.023997, 0.118641, 19.736437], [2.751702, 2.613156, 3.907197], [2.762, 2.762, 11.845743], [2.823043, 2.909823, 19.712842], [2.822039, 5.365806, 1.954702], [2.760352, 5.47461, 9.871453], [2.75588, 5.45718, 17.719551], [-0.004172, 2.635495, 1.924992], [0.001648, 2.71261, 9.871453], [0.017593, 2.665123, 17.748491], [2.790758, 0.031706, 5.941945], [2.763648, 0.04939, 13.820034], [5.486212, 2.763895, 5.928858], [5.522352, 2.81139, 13.820034], [5.499154, 2.897049, 21.987238], [1.188382, 1.592946, 23.32499], [1.080465, 1.686307, 31.411338], [1.077886, 1.68385, 39.599098], [3.906233, 1.108793, 24.103975], [3.872689, 1.1142, 32.405239], [3.867508, 1.112634, 40.596025], [3.846126, 0.932046, 0.139343], [1.828977, 4.545754, 23.560634], [1.651311, 4.4098, 31.507262], [1.64805, 4.409836, 39.70162], [4.441151, 3.84863, 24.424765], [4.443535, 3.837693, 32.501164], [4.437399, 3.838006, 40.699088], [4.561007, 3.778207, 0.126612], [0.498645, 0.278029, 25.842783], [0.519172, 0.286099, 34.004062], [0.504716, 0.287273, 42.18927], [2.103873, 2.863275, 25.848102], [2.080439, 2.890393, 34.004062], [2.07213, 2.878718, 42.182731], [1.089408, 1.692834, 28.41428], [1.080465, 1.686307, 36.596786], [1.04869, 1.68867, 44.777657], [3.89379, 1.132905, 27.42783], [3.872689, 1.1142, 35.602884], [3.842772, 1.089846, 43.80706], [1.662707, 4.418079, 28.318863], [1.651311, 4.4098, 36.500861], [1.648674, 4.416998, 44.629303], [4.461463, 3.837583, 27.369361], [4.443535, 3.837693, 35.50696], [4.437332, 3.820386, 43.726051], [5.158658, 5.309922, 21.629463], [5.007566, 5.243372, 29.922673], [5.004828, 5.237901, 38.099684], [5.047279, 5.273049, 46.286997], [3.446466, 2.634765, 29.925124], [3.443561, 2.633607, 38.099684], [3.371142, 2.63039, 46.265302], [0.041149, -0.061549, 23.817406], [0.0, 0.0, 31.956251], [-0.006324, 0.001219, 40.141105], [2.739389, 2.777323, 23.831307], [2.762, 2.762, 31.956251], [2.758893, 2.758784, 40.141092], [2.786927, 2.763341, 0.015085], [0.006027, 0.001792, 27.882125], [0.0, 0.0, 36.051873], [-0.001848, -0.000369, 44.220483], [2.776815, 2.771838, 27.884385], [2.762, 2.762, 36.051873], [2.728205, 2.746651, 44.228755], [2.835151, 5.30364, 25.814777], [2.821153, 5.277481, 34.004062], [2.808846, 5.267545, 42.188475], [5.435774, 2.482322, 25.866906], [5.415234, 2.486985, 34.004062], [5.406198, 2.488028, 42.198266], [2.699467, 0.25928, 21.8591], [2.706279, 0.250363, 29.916696], [2.702847, 0.246519, 38.099684], [2.710327, 0.20971, 46.245196], [0.108486, 3.041156, 29.909508], [0.108766, 3.037015, 38.099684], [0.044478, 3.030777, 46.295952]]}}, "run_times": ["r²SCAN relaxation of a strained layer in the DFT code, 4 runs (20 atoms): 22 to 45 s each on 16 vCPUs (AMD EPYC).", "r²SCAN bands and permittivity of a strained layer in the DFT code, 2 runs (20 atoms): 57 to 143 s each on 16 vCPUs (AMD EPYC, Intel Xeon).", "r²SCAN, HSE06, dielectric-dependent hybrid and spin–orbit levels of a strained layer in the DFT code, 2 runs (20 atoms): 160 to 190 s each on 16 vCPUs (AMD EPYC, Intel Xeon).", "r²SCAN relaxation of the superlattice (120 atoms): 310 s on 16 vCPUs (Intel Xeon)."]}